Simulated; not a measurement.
{"formula": "BaCoIrO6", "space_group": "P312", "property": "a calculation that gave no result", "of": {"calculation": "the phonons' Boltzmann equation", "settings": {"functional": "r2SCAN+U", "temperature": 300, "grain": 100}}, "method": {"name": "the phonons' Boltzmann equation, for the crystal as relaxed in r²SCAN+U (U = 2.3 eV on Co)", "program": "dft"}, "notes": ["The remaining notes are on the crystal's structure and ground state.", "The ground state leaves out spin–orbit coupling, which may narrow its gap.", "r²SCAN+U can choose the wrong magnetic order, or give one to a crystal that really has none."], "caution": "The crystal's structure or ground state is in some doubt; see the notes after the results.", "structure": {"cell": {"a": 5.079, "c": 5.667}, "sites": [["Ba", "1a", 0, 0, 0], ["Co", "1d", "1/3", "2/3", 0.5], ["Ir", "1f", "2/3", "1/3", 0.5], ["O", "6l", 0.0044, 0.397, 0.6874]], "relaxed_in": "r²SCAN+U (U = 2.3 eV on Co)", "starting_structure": "a calculated one from the Alexandria database"}, "ground_state": {"method": "r²SCAN+U", "program": "dft", "energy_above_hull_meV_per_atom": 40, "magnetic_order": "antiferromagnetic"}, "notes_on_the_results": {"notes": ["The conductivity isn't settled, since in 2 of the first 2 pairs of displaced supercells the electrons settled with other magnetic moments than the crystal's at rest.", "The remaining notes are on the crystal's structure and ground state.", "In its magnetic order, a distortion strains the crystal by up to 0.6% and shifts atoms by up to 0.01 Å, which is averaged out in the structure that is given.", "Where a spin is spread over several atoms, as here, the gap in r²SCAN+U was mostly from a tenth to nearly all of HSE06's in our tests."]}, "run_times": {"this_calculation": ["Drawing of randomly displaced supercells: 2 s on 4 vCPUs (Intel Xeon).", "r²SCAN+U single point, 4 runs (spin-polarised): from 1.7 min (54 atoms, 3×3×3 k-mesh) to 6.2 min (90 atoms, 18 k-points) on 16 vCPUs (AMD EPYC), summing to 15 min.", "Together these used 4.0 vCPU-hours."]}}